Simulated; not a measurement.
{"property": "core-level binding energies and their shifts (XPS)", "surface": "Mo(110), with half a layer of O in threefold hollows (2×1)", "species": "What this step leaves on the surface.", "step": "Dissociative adsorption, on Mo(110), with half a layer of O in threefold hollows (2×1): H₂O dissociates at a bond to H", "equation": "H₂O → OH* + H*", "notation": "A star marks what is bound to the surface.", "molecules": ["H₂O, water"], "structure_from": "r²SCAN+rVV10 in our DFT code relaxed it, after a search with a learned potential. In that functional the step's energy is -1.78 eV, where a negative one is downhill. That doesn't show that the step occurs, and the product may have lower forms.", "series": ["Core levels after a step on several surfaces: H₂O dissociates at a bond to H, changing the surface", "Core levels after a step on Mo(110), with half a layer of O in threefold hollows (2×1): HY dissociates at a bond to H, changing the molecule HY"], "slab": "The slab was cut from the bulk crystal, with 4 atomic layers. The lowest 2 are held at the bulk's places. Here its cell has 64 Mo, 9 O and 2 H in all, on 1.12 nm², which makes 0.89 of the added species per nm². The pattern of O is borrowed from W(110).", "definition": "A binding energy is the energy that takes one electron out of that atom's core shell, with the other electrons relaxed and the nuclei held, as in the main line of an X-ray photoelectron spectrum (XPS). It counts from the Fermi level. For a shift from a gas, the clean face's work function is added. A shift is this line less the other, so that a positive one is a higher binding energy. Its initial-state part is the change in the depth of the shell's Kohn–Sham level without a hole, and its final-state part is the rest, which is negative where the hole is better screened. Satellites, multiplets and vibrations are left out.", "method": "Plane-wave PAW DFT in VASP 6.6.1, in r²SCAN, RPBE and PBEsol, all on that one structure, with a cutoff of 450 eV, real-space projectors, Gaussian smearing of 0.15 eV, a Γ-centred 3×3 mesh, and the Coulomb kernel cut off across the vacuum. The PAW files are Mo_sv, O and H. Each energy is the difference of two self-consistent total energies, with and without the hole (ΔSCF). The hole is spherical and has no spin, and the rest of the core is frozen. The runs have no spin. The electron goes to the Fermi level. Our own classical correction, for a charge and its mirror image with the calculated dipole, takes out the repulsion of the hole's periodic images. Charges are Bader's, from critic2, and count the hole's own. They're only a rough guide to a shift, since a hole makes its atom's basin swell, and the border between two atoms of one element moves easily. So a species' gain of Bader electrons overstates what the hole draws from the slab, most of all where its atom is bonded to the surface. A bond here is a distance within about 0.4 Å of the sum of two covalent radii.", "scale": "The calculation gives only differences, so each functional is made to match one measured line of each element, which no shift depends on: O 1s at 539.9 eV in H2O gas (as given by Ozaki et al., 2016); Mo 3d5/2 at 227.9 eV from the Fermi level in molybdenum (as given by the X-Ray Data Booklet).", "known_errors": "Our lab check was on faces of metals, clean and with atoms or small molecules. r²SCAN missed 19 measured shifts of the substrate's own top atoms by 0.07 eV on average, or 20% of their mean size (RPBE by 0.06 eV and PBEsol by 0.06 eV), and by 0.1 at most, and had the right sign in 15 of the 15 of 0.2 eV or more. It missed 34 binding energies by 0.20 eV on average, or 0.05% (RPBE by 0.26 eV and PBEsol by 0.27 eV), and by 0.7 at most. In a change of those from one species or surface to another it missed by 0.29 eV, or 23% of the changes' mean size. That met our own marks. On the molecules by which we chose the PAW files, r²SCAN's shifts differed on average from those of all-electron PySCF, whose whole core relaxes, by 0.03 eV for O (2%; 8 molecules; 0.05 eV in the final-state part alone) and 0.17 eV for Mo (3%; 4 molecules; 0.04 eV in the final-state part alone). In tests on Al, Cu or Ru, a line moved by 0.02 eV on average and 0.07 at most with the holes twice as far apart, at the same coverage (6 holes, in PBEsol); by 0.01 eV on average and 0.02 at most with a finer k-mesh (6 holes, in PBEsol); by 0.04 eV on average and 0.14 at most with a cutoff of 600 eV and exact projectors (6 holes, in r²SCAN). At the top of a tall species the holes' distance moved one by 0.11 eV. No thicker slab of a metal was tested. No shift of a surface species from a free molecule was checked against measurements, and such a one also has the error of the face's vacuum level. The lines are for this coverage, and include the field of the species in the other cells. In three PBEsol tests outside metals, a quarter of the coverage moved a line by 0.14 to 0.37 eV, or 14 to 27% of the species' change to the vacuum level. A line also depends on its structure: bonds 0.02 Å shorter moved one molecule's Hf 4f by 0.22 eV.", "not_calculated": "The lines of 1 further sort of atom in or beside the species.", "substrate": {"about": "Its own lines are of a hole in a supercell of 64 atoms of the bulk crystal, at the slab's calculated lattice. The scales' crystals have lattices of their own, so even a pure metal's line can differ a little from the one that sets its scale.", "binding_energy_eV": {"Mo 3d5/2": {"r²SCAN": 227.9, "RPBE": 227.9, "PBEsol": 227.9}}, "clean_face's_work_function_eV": {"r²SCAN": 5.09, "RPBE": 4.9, "PBEsol": 5.16}, "work_function_with_the_species_in_r²SCAN_eV": 4.84}, "lines": [{"line": "O 1s", "atom": "O1", "which_is": "O in OH, bonded to H, and to 3 Mo of the surface", "atoms_like_it_with_itself": 1, "bond_lengths_ang": {"H": [0.97], "surface Mo": [2.1, 2.22, 2.25]}, "height_over_the_clean_face's_outermost_heavy_atom_ang": 0.3, "binding_energy_eV": {"r²SCAN": 532.12, "RPBE": 532.09, "PBEsol": 532.26}, "shifts": [{"from": "free H2O's O bonded to 2 H", "eV": {"r²SCAN": -2.69, "RPBE": -2.9, "PBEsol": -2.49}, "initial-state_part_in_r²SCAN_eV": 2.19, "final-state_part_in_r²SCAN_eV": -4.88}], "in_r²SCAN": {"bader_charge_without_and_with_the_hole_e": [-1.26, -0.85], "species'_gain_of_bader_electrons_with_the_hole": 0.46, "correction_for_the_hole's_images_already_included_eV": -0.01}}, {"line": "Mo 3d5/2", "atom": "Mo2", "which_is": "surface Mo bonded to O, H and 10 Mo, and to O of the species", "atoms_like_it_with_itself": 1, "bond_lengths_ang": {"O": [2.07], "H": [2.1], "Mo": "2.65 to 3.17", "species O": [2.1]}, "height_over_the_clean_face's_outermost_heavy_atom_ang": -1.2, "binding_energy_eV": {"r²SCAN": 228.29, "RPBE": 228.25, "PBEsol": 228.24}, "shifts": [{"from": "the substrate's own line", "eV": {"r²SCAN": 0.39, "RPBE": 0.35, "PBEsol": 0.35}, "initial-state_part_in_r²SCAN_eV": 0.52, "final-state_part_in_r²SCAN_eV": -0.13}], "in_r²SCAN": {"bader_charge_without_and_with_the_hole_e": [0.71, 0.26], "correction_for_the_hole's_images_already_included_eV": 0.0}}, {"line": "Mo 3d5/2", "atom": "Mo3", "which_is": "surface Mo bonded to H, O and 10 Mo", "atoms_like_it_with_itself": 1, "bond_lengths_ang": {"H": [1.85], "O": [2.04], "Mo": "2.65 to 3.21"}, "height_over_the_clean_face's_outermost_heavy_atom_ang": -1.1, "binding_energy_eV": {"r²SCAN": 228.12, "RPBE": 228.08, "PBEsol": 228.06}, "shifts": [{"from": "the substrate's own line", "eV": {"r²SCAN": 0.23, "RPBE": 0.18, "PBEsol": 0.17}, "initial-state_part_in_r²SCAN_eV": 0.29, "final-state_part_in_r²SCAN_eV": -0.06}], "in_r²SCAN": {"bader_charge_without_and_with_the_hole_e": [0.52, 0.07], "correction_for_the_hole's_images_already_included_eV": 0.0}}, {"line": "Mo 3d5/2", "atom": "Mo4", "which_is": "surface Mo bonded to O and 10 Mo, and to O of the species", "atoms_like_it_with_itself": 1, "bond_lengths_ang": {"O": [2.06], "Mo": "2.60 to 3.24", "species O": [2.22]}, "height_over_the_clean_face's_outermost_heavy_atom_ang": -1.1, "binding_energy_eV": {"r²SCAN": 228.16, "RPBE": 228.11, "PBEsol": 228.12}, "shifts": [{"from": "the substrate's own line", "eV": {"r²SCAN": 0.27, "RPBE": 0.22, "PBEsol": 0.22}, "initial-state_part_in_r²SCAN_eV": 0.41, "final-state_part_in_r²SCAN_eV": -0.14}], "in_r²SCAN": {"bader_charge_without_and_with_the_hole_e": [0.55, 0.11], "correction_for_the_hole's_images_already_included_eV": 0.0}}, {"line": "Mo 3d5/2", "atom": "Mo5", "which_is": "surface Mo bonded to 2 O and 10 Mo, and to O of the species", "atoms_like_it_with_itself": 1, "bond_lengths_ang": {"O": [2.04, 2.07], "Mo": "2.68 to 3.17", "species O": [2.25]}, "height_over_the_clean_face's_outermost_heavy_atom_ang": -1.1, "binding_energy_eV": {"r²SCAN": 228.4, "RPBE": 228.35, "PBEsol": 228.36}, "shifts": [{"from": "the substrate's own line", "eV": {"r²SCAN": 0.5, "RPBE": 0.46, "PBEsol": 0.46}, "initial-state_part_in_r²SCAN_eV": 0.64, "final-state_part_in_r²SCAN_eV": -0.14}], "in_r²SCAN": {"bader_charge_without_and_with_the_hole_e": [0.8, 0.35], "correction_for_the_hole's_images_already_included_eV": 0.0}}], "agreement_of_the_functionals": {"shifts_whose_sign_they_agree_on": 5, "shifts_whose_sign_they_disagree_on": 0, "their_mean_span": "0.12 eV, or 15% of the shifts' mean size"}, "clean_face's_top_atoms'_binding_energies_in_r²SCAN_eV": ["O bonded to 3 Mo, 0.0 Å deep: 530.12", "Mo bonded to 2 O and 10 Mo, 1.1 Å deep: 228.29", "Mo bonded to O and 10 Mo, 1.2 Å deep: 228.05", "Mo bonded to 14 Mo, 3.4 Å deep: 228.01"], "structure": {"about": "In Å, with z along the outward normal. The atoms with lines are numbered, and the rest of the species and the slab's nearest atoms follow.", "cell_ang": [[10.891, 0.0, 0.0], [-3.63, 10.268, 0.0], [0.0, 0.0, 20.0]], "atoms": ["O1 0.00 0.00 0.00", "Mo2 1.22 -0.95 -1.43", "Mo3 2.11 -3.44 -1.43", "Mo4 0.21 1.69 -1.42", "Mo5 -1.47 -0.98 -1.40", "H 0.24 -0.03 0.94", "H 0.89 -2.66 -0.26", "O 3.58 -2.65 -0.27", "O -2.88 -0.02 -0.29", "O 1.72 2.50 -0.26", "O 2.68 -0.08 -0.25", "O -1.94 -2.63 -0.25", "Mo -2.39 1.60 -1.43", "Mo -0.63 4.19 -1.46", "Mo -0.54 -3.56 -1.40", "Mo 3.10 -2.26 -3.61", "Mo 2.18 0.31 -3.59", "Mo 0.36 -2.25 -3.65", "Mo 1.28 2.88 -3.61", "Mo -0.54 0.31 -3.64", "Mo -2.35 -2.27 -3.63", "Mo 1.28 -4.81 -3.65", "Mo -4.26 -0.89 -1.48", "Mo 4.04 -1.01 -1.42", "Mo 4.95 -3.59 -1.41", "Mo 3.10 1.54 -1.40", "Mo -1.45 2.88 -3.67", "Mo -3.34 -3.44 -1.48", "O 0.76 5.05 -0.29", "Mo -3.26 0.31 -3.62"]}, "run_times": ["the ground state of a slab in VASP, in PBEsol and then RPBE and then r²SCAN (75 atoms): 1,493 s on 16 vCPUs (AMD EPYC).", "a core hole of a slab in VASP, in PBEsol and then RPBE and then r²SCAN, 5 runs (75 atoms): 3,321 to 3,905 s each on 16 vCPUs (AMD EPYC, Intel Xeon)."]}